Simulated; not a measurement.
{"series": "an adatom's exchange into the top layer, as the crystal changes (dopant: Sc; its sublattice: cation sites; face: (11-20); cover: none)", "what_changes": "the crystal", "about": "These values are gathered from the members' own records, and the series may have further members that aren't given here. A pair of members is compared in the methods that have both. The methods disagree on it if two put it in opposite orders, each by more than any stated margin, and it's otherwise too close to tell if one is within that margin. Signs are counted likewise. A percentage is null where the mean size is within the margin. Agreement between methods doesn't show that they're right.", "quantities": [{"quantity": "the barrier from the lowest earlier minimum on the surface to the saddle, in eV"}, {"quantity": "the largest rise on the whole way from the reactants to the products, any desorption included, in eV"}, {"quantity": "the reaction energy, in eV", "methods_and_checks": ["Plane-wave PAW DFT on slabs in the DFT code, with no zero-point terms. A learned potential proposed the structures, r²SCAN+rVV10 converged them, and any other method is a single point on those. This sort of step hasn't been checked against measurements. Where 17 of our saddles' energies from the gas were set against experiments, mostly for small molecules on silicon and metals, r²SCAN+rVV10 was off by 0.38 eV on average (70% of their mean size), and too low in 16. On the same structures the error was 0.30 eV (55%) in rev-vdW-DF2, 0.28 eV (51%) in RPBE. RPBE has no dispersion term, so can put a state that dispersion binds, as it does a large adsorbed molecule, far too high. The methods' agreement is therefore also counted without it."], "members": [{"member": "AlN", "r²SCAN+rVV10": -1.24, "HSE06-D3(BJ)": -1.25, "rev-vdW-DF2": -1.36, "RPBE": -1.38}, {"member": "GaN", "note": "Its own record says why its value may be off, so it's left out here."}, {"member": "InN", "r²SCAN+rVV10": -3.49, "HSE06-D3(BJ)": -3.55, "rev-vdW-DF2": -3.34, "RPBE": -3.31}], "agreement": {"margin": 0.03, "all methods but RPBE": {"on_each_member's_sign": {"agree": 2, "disagree": 0}, "on_each_pair's_order": {"agree": 1, "disagree": 0}}, "all methods": {"on_each_member's_sign": {"agree": 2, "disagree": 0}, "on_each_pair's_order": {"agree": 1, "disagree": 0}}, "HSE06-D3(BJ) against r²SCAN+rVV10": {"on_each_member's_sign": {"agree": 2, "disagree": 0}, "on_each_pair's_order": {"agree": 1, "disagree": 0}, "mean_difference": -0.035, "mean_absolute_difference_as_percent_of_the_mean_size": 1.5, "mean_absolute_difference_in_changes_between_members_as_percent_of_their_mean_size": 2.2}, "rev-vdW-DF2 against r²SCAN+rVV10": {"on_each_member's_sign": {"agree": 2, "disagree": 0}, "on_each_pair's_order": {"agree": 1, "disagree": 0}, "mean_difference": 0.015, "mean_absolute_difference_as_percent_of_the_mean_size": 5.7, "mean_absolute_difference_in_changes_between_members_as_percent_of_their_mean_size": 12.0}, "RPBE against r²SCAN+rVV10": {"on_each_member's_sign": {"agree": 2, "disagree": 0}, "on_each_pair's_order": {"agree": 1, "disagree": 0}, "mean_difference": 0.02, "mean_absolute_difference_as_percent_of_the_mean_size": 6.8, "mean_absolute_difference_in_changes_between_members_as_percent_of_their_mean_size": 14.2}}}]}